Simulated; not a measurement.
{"material": "amorphous Al₂Ti₂O₇ on GaN", "family": "amorphous insulators on GaN and silicon carbide", "design": {"channel": "GaN", "host": "Ti", "guest": "Al", "share": 0.5, "nitrogen": 0}, "what": "one cell of amorphous Al₂Ti₂O₇", "formula": "Al20Ti20O70", "method": "Quenched from the melt with the learned potential PET-MAD, which also gave the vibrations, and relaxed with its cell in r²SCAN (our DFT code). The gap with vibrations is from one snapshot, so its difference from the gap at rest is noisy. A gap is at Γ. It passes over one filled level for every 20 anions, and up to as many empty ones that are spread over fewer than ten atoms. The optical permittivity is from r²SCAN in VASP.", "check_against_measurements": {"summary": "Barriers for holes were compared with 18 photoemission values from three groups, mostly of simple oxides on GaN. A change of insulator within one group's values was 0.63 eV off, against 1.03 eV for predicting no change, but among the metal oxides alone it was hardly better than predicting no change. Barriers for electrons failed the same check (1.6 eV off, no better than no change), and oxynitrides, the interface's own dipole and the other properties are unchecked.", "properties": {"barrier for holes": {"bar": "missed, with an error in a change of 0.63 eV, where 0.5 was allowed and predicting no change gives 1.03", "least_change_taken_as_resolved": "0.65 eV"}}, "failed": {"barrier for electrons": "an error in a change of 1.63 eV, against a bar of 0.50 and 1.60 for predicting no change"}}, "known_limit": "Against 12 measured cases on GaN and SiC, ten of this method's conduction edges were within about 0.8 eV, as often high as low. MgO's was about 3 eV too low, and that of an oxide of Al and Ti 1.5 eV too high. So a change in the barrier for electrons between insulators was no better than predicting none.", "caveats": ["By our own rule, a cell is partly crystallised if its cations' strongest Bragg peak is over half a perfect crystal's. Glassy ones have 0.15 to 0.4 of it, and some lie between.", "The hybrid's gaps of these glasses can miss those of real films by about 2 eV either way. Silica's is 9.9 eV against a measured 8.9 (Afanas'ev and Stesmans, 2000), and MgO's barriers on GaN are 2.3 eV for holes and 0.1 for electrons, against a measured 1.2 and 2.8 (Supardan and colleagues, 2019)."], "quench_ps": 13.8, "partly_crystallised": false, "density_g_cm3": 3.192, "optical_permittivity_zz": 3.682, "gap_ev": {"r2scan": 3.487, "hse06": 4.737, "dielectric_dependent_pbe0": 5.729, "dielectric_dependent_pbe0_with_vibrations": 5.547}, "cations": {"Al": {"anions_around": 4.65, "median_bond_angstrom": 1.82}, "Ti": {"anions_around": 5.3, "median_bond_angstrom": 1.901}}, "largest_force_left_ev_angstrom": 0.045, "structure_from_learned_potential": {"lattice_angstrom": [[11.147, 0.0, 0.0], [0.0, 11.147, 0.0], [0.0, 0.0, 11.147]], "sites_fractional": [["O", 0.0424, 0.7639, 0.77], ["Ti", 0.7727, 0.9365, 0.1063], ["O", 0.5348, 0.0263, 0.2658], ["O", 0.4696, 0.6709, 0.8469], ["O", 0.2515, 0.7141, 0.8875], ["Ti", 0.684, 0.6677, 0.078], ["Ti", 0.0306, 0.0414, 0.0375], ["Ti", 0.5475, 0.8623, 0.2932], ["Ti", 0.3177, 0.3693, 0.0563], ["O", 0.8481, 0.9625, 0.4793], ["Al", 0.3449, 0.5747, 0.5529], ["O", 0.0967, 0.1248, 0.169], ["O", 0.1618, 0.3358, 0.0542], ["O", 0.9449, 0.5432, 0.917], ["O", 0.8226, 0.8752, 0.7131], ["O", 0.5122, 0.0942, 0.0188], ["Al", 0.9592, 0.5703, 0.0735], ["O", 0.5009, 0.6417, 0.5668], ["O", 0.0357, 0.3326, 0.6449], ["O", 0.0418, 0.6118, 0.209], ["Al", 0.3031, 0.8569, 0.1536], ["Al", 0.1253, 0.037, 0.5505], ["Al", 0.3142, 0.1895, 0.812], ["O", 0.7931, 0.3337, 0.5915], ["O", 0.7474, 0.0321, 0.9768], ["O", 0.1504, 0.8687, 0.2049], ["O", 0.3924, 0.494, 0.694], ["Al", 0.7607, 0.3968, 0.0785], ["O", 0.1475, 0.4791, 0.789], ["O", 0.696, 0.0793, 0.5813], ["Ti", 0.8036, 0.2044, 0.2458], ["Al", 0.1282, 0.7742, 0.6345], ["O", 0.5631, 0.6769, 0.3172], ["O", 0.1935, 0.1747, 0.5164], ["O", 0.7471, 0.7884, 0.9766], ["Ti", 0.9785, 0.4665, 0.7872], ["O", 0.6906, 0.1913, 0.3821], ["Al", 0.4377, 0.1066, 0.1677], ["O", 0.9895, 0.0733, 0.6309], ["O", 0.7775, 0.0301, 0.2506], ["Al", 0.8496, 0.7212, 0.6425], ["O", 0.9377, 0.9173, 0.1072], ["O", 0.4428, 0.3333, 0.3663], ["O", 0.3082, 0.019, 0.198], ["Ti", 0.2808, 0.5647, 0.8022], ["Al", 0.8373, 0.0161, 0.6412], ["Al", 0.9145, 0.6179, 0.3048], ["Al", 0.7152, 0.8303, 0.8248], ["O", 0.6153, 0.8859, 0.4381], ["O", 0.3441, 0.5813, 0.3886], ["O", 0.7061, 0.693, 0.7452], ["Ti", 0.5972, 0.3299, 0.4088], ["O", 0.9088, 0.5023, 0.4075], ["Al", 0.6165, 0.6374, 0.4581], ["Ti", 0.9991, 0.2048, 0.7437], ["O", 0.1578, 0.3533, 0.2892], ["O", 0.7004, 0.5242, 0.0106], ["O", 0.9795, 0.1017, 0.8969], ["O", 0.9234, 0.4147, 0.1135], ["O", 0.988, 0.7707, 0.5504], ["O", 0.8992, 0.5615, 0.6681], ["O", 0.0208, 0.7214, 0.0258], ["O", 0.3891, 0.2535, 0.1491], ["Ti", 0.5614, 0.6103, 0.73], ["Al", 0.0284, 0.7763, 0.177], ["O", 0.2585, 0.4278, 0.5141], ["O", 0.7074, 0.3382, 0.2155], ["O", 0.3908, 0.8135, 0.2817], ["O", 0.5775, 0.2309, 0.7772], ["O", 0.1893, 0.9129, 0.6108], ["Ti", 0.3025, 0.4155, 0.3431], ["O", 0.2391, 0.6591, 0.6363], ["Al", 0.3882, 0.6796, 0.9883], ["Ti", 0.4086, 0.6377, 0.2373], ["O", 0.3993, 0.8573, 0.0203], ["O", 0.9391, 0.2512, 0.3071], ["Ti", 0.0468, 0.303, 0.1824], ["O", 0.6084, 0.4594, 0.7353], ["O", 0.9187, 0.3176, 0.847], ["O", 0.6642, 0.8323, 0.1762], ["O", 0.3526, 0.479, 0.1923], ["Ti", 0.7028, 0.0244, 0.4228], ["O", 0.5138, 0.6511, 0.0945], ["O", 0.8881, 0.1845, 0.0885], ["Al", 0.6918, 0.2234, 0.6579], ["O", 0.8103, 0.1427, 0.7539], ["Ti", 0.4652, 0.9654, 0.9144], ["O", 0.2946, 0.6951, 0.1254], ["O", 0.3567, 0.0427, 0.8302], ["O", 0.5666, 0.2918, 0.5639], ["O", 0.5846, 0.9151, 0.8242], ["O", 0.6584, 0.4807, 0.4423], ["Ti", 0.2019, 0.3022, 0.6088], ["Al", 0.1624, 0.0162, 0.2652], ["Ti", 0.1103, 0.7904, 0.9082], ["Al", 0.5487, 0.2295, 0.9328], ["O", 0.1619, 0.1999, 0.7735], ["Al", 0.9673, 0.873, 0.4312], ["O", 0.9362, 0.7795, 0.3115], ["O", 0.0835, 0.9849, 0.401], ["O", 0.3542, 0.2693, 0.6824], ["O", 0.395, 0.2828, 0.9186], ["O", 0.7604, 0.6669, 0.5165], ["Ti", 0.8153, 0.4828, 0.5349], ["Al", 0.4915, 0.3532, 0.6957], ["O", 0.1387, 0.9432, 0.9693], ["O", 0.6942, 0.2807, 0.9812], ["Ti", 0.8213, 0.1734, 0.9292], ["O", 0.8214, 0.6262, 0.1712], ["O", 0.3367, 0.5145, 0.954]]}, "structure_after_r2scan": {"lattice_angstrom": [[10.972, -0.049, 0.658], [-0.049, 11.135, -0.09], [0.658, -0.09, 11.183]], "sites_fractional": [["O", 0.047, 0.7679, 0.7923], ["Ti", 0.7904, 0.9497, 0.1069], ["O", 0.5452, 0.0458, 0.2286], ["O", 0.4631, 0.6774, 0.8403], ["O", 0.2407, 0.7216, 0.9045], ["Ti", 0.6736, 0.6603, 0.0986], ["Ti", 0.0323, 0.0498, 0.0153], ["Ti", 0.5492, 0.895, 0.281], ["Ti", 0.3154, 0.3878, 0.0579], ["O", 0.8586, 0.9286, 0.4965], ["Al", 0.3535, 0.5841, 0.5575], ["O", 0.078, 0.1123, 0.1501], ["O", 0.1587, 0.3587, 0.1033], ["O", 0.9154, 0.559, 0.9254], ["O", 0.8397, 0.8735, 0.7268], ["O", 0.4988, 0.0884, 0.9907], ["Al", 0.9371, 0.5634, 0.0824], ["O", 0.509, 0.6526, 0.5486], ["O", 0.0473, 0.3463, 0.6421], ["O", 0.0368, 0.5556, 0.2175], ["Al", 0.3093, 0.87, 0.1584], ["Al", 0.1324, 0.0443, 0.5402], ["Al", 0.3049, 0.1925, 0.8031], ["O", 0.8055, 0.3156, 0.5941], ["O", 0.7401, 0.985, 0.9538], ["O", 0.1479, 0.8751, 0.1849], ["O", 0.402, 0.5078, 0.6995], ["Al", 0.7443, 0.3737, 0.0929], ["O", 0.1369, 0.4942, 0.8048], ["O", 0.7035, 0.0665, 0.5983], ["Ti", 0.8128, 0.1815, 0.257], ["Al", 0.1313, 0.7827, 0.6479], ["O", 0.5728, 0.6601, 0.2924], ["O", 0.2153, 0.1768, 0.509], ["O", 0.7269, 0.7409, 0.9637], ["Ti", 0.9631, 0.4856, 0.7908], ["O", 0.7002, 0.1658, 0.3969], ["Al", 0.4419, 0.1215, 0.1471], ["O", 0.9888, 0.0863, 0.6243], ["O", 0.8099, 0.0033, 0.2763], ["Al", 0.8491, 0.7227, 0.6292], ["O", 0.942, 0.9044, 0.0451], ["O", 0.4471, 0.3221, 0.3638], ["O", 0.3076, 0.0372, 0.1949], ["Ti", 0.2703, 0.5802, 0.8088], ["Al", 0.8438, 0.0098, 0.6499], ["Al", 0.8937, 0.619, 0.3309], ["Al", 0.715, 0.8323, 0.8373], ["O", 0.6011, 0.9004, 0.4287], ["O", 0.3432, 0.5946, 0.3965], ["O", 0.6991, 0.7119, 0.717], ["Ti", 0.6015, 0.3139, 0.4003], ["O", 0.9081, 0.4783, 0.4051], ["Al", 0.6282, 0.6262, 0.4297], ["Ti", 0.987, 0.2222, 0.7394], ["O", 0.1627, 0.37, 0.3346], ["O", 0.6748, 0.5044, 0.0606], ["O", 0.965, 0.1302, 0.8952], ["O", 0.9014, 0.4052, 0.1141], ["O", 0.0046, 0.7604, 0.5592], ["O", 0.8859, 0.5622, 0.6608], ["O", 0.0385, 0.6945, 0.056], ["O", 0.4449, 0.2763, 0.1082], ["Ti", 0.5577, 0.6269, 0.7083], ["Al", 0.1053, 0.7145, 0.1917], ["O", 0.2803, 0.4381, 0.5306], ["O", 0.698, 0.3025, 0.2327], ["O", 0.3983, 0.8259, 0.2739], ["O", 0.5724, 0.2671, 0.7885], ["O", 0.1867, 0.9185, 0.5986], ["Ti", 0.3123, 0.4219, 0.3589], ["O", 0.247, 0.6706, 0.6527], ["Al", 0.3779, 0.6885, 0.9895], ["Ti", 0.4119, 0.6428, 0.24], ["O", 0.3895, 0.8572, 0.0141], ["O", 0.9426, 0.2545, 0.3006], ["Ti", 0.0377, 0.3844, 0.2378], ["O", 0.6301, 0.4805, 0.6785], ["O", 0.901, 0.3395, 0.8369], ["O", 0.6739, 0.8405, 0.1709], ["O", 0.3605, 0.483, 0.2008], ["Ti", 0.7247, 0.0048, 0.4407], ["O", 0.4986, 0.6653, 0.0862], ["O", 0.8377, 0.1221, 0.0931], ["Al", 0.686, 0.2163, 0.6629], ["O", 0.7992, 0.1432, 0.7608], ["Ti", 0.4499, 0.9643, 0.8913], ["O", 0.2726, 0.6967, 0.1511], ["O", 0.3623, 0.0493, 0.8009], ["O", 0.5761, 0.2795, 0.5634], ["O", 0.583, 0.9107, 0.8098], ["O", 0.659, 0.4672, 0.433], ["Ti", 0.2129, 0.3006, 0.6094], ["Al", 0.1472, 0.0231, 0.246], ["Ti", 0.0905, 0.8017, 0.9333], ["Al", 0.5211, 0.2445, 0.9476], ["O", 0.155, 0.206, 0.7623], ["Al", 0.9956, 0.8574, 0.4351], ["O", 0.9948, 0.7484, 0.3225], ["O", 0.0908, 0.9876, 0.3965], ["O", 0.3599, 0.2828, 0.6822], ["O", 0.3572, 0.2804, 0.9208], ["O", 0.7793, 0.6682, 0.4694], ["Ti", 0.8041, 0.4638, 0.5462], ["Al", 0.4993, 0.3682, 0.6869], ["O", 0.1506, 0.9603, 0.9381], ["O", 0.6833, 0.2633, 0.9903], ["Ti", 0.7911, 0.1417, 0.9283], ["O", 0.8188, 0.6318, 0.1934], ["O", 0.3275, 0.5242, 0.9634]]}, "run_times": ["r²SCAN and HSE06 on the channel's crystal in our DFT code (4 atoms): 11 s on 16 vCPUs (Intel Xeon).", "melt, quench and vibrations of the glass with PET-MAD, 6 runs (110 atoms): 818 to 1,363 s each on 4 vCPUs (Intel Xeon).", "r²SCAN relaxation of the glass in our DFT code, 6 runs (110 atoms): 114 to 442 s each on 16 vCPUs (AMD EPYC, Intel Xeon).", "levels of the glass in our DFT code, once with HSE06 and twice with dielectric-dependent PBE0, 6 runs (110 atoms): 258 to 387 s each on 16 vCPUs (AMD EPYC, Intel Xeon).", "melt and quench of the insulator on the channel with PET-MAD, 10 runs (298 atoms): 894 to 2,779 s each on 16 vCPUs (AMD EPYC, Intel Xeon).", "r²SCAN relaxation of the stack in our DFT code, 10 runs (388 atoms): 297 to 1,218 s each on 16 vCPUs (AMD EPYC, Intel Xeon)."]}